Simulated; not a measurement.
{"formula": "UCl2F2", "space_group": "C2/m", "property": "refractive index and optical absorption", "method": {"name": "r²SCAN+rVV10 by independent particles, moved to HSE06's gap, without excitons, local fields, phonons or spin–orbit coupling", "program": "dft", "known_error": "We have no test on magnets, and in our tests on 54 other crystals with direct gaps over 1.2 eV, it missed the refractive index measured below the gap by 3% on average."}, "notes": ["Spin–orbit coupling, which is left out, splits a partly filled f shell, and may change the gap and this spectrum markedly.", "The onsets share the error of HSE06's gap. We have no test on such magnets, and in our tests on four magnetic dioxides of actinides HSE06 missed the measured gap by 0.3 eV on average.", "Coordinates of k are in the reciprocal axes of the conventional cell.", "The remaining notes are on the crystal's structure and ground state.", "A partly filled 5f shell has several states in r²SCAN, and a calculation can end in one that is up to 0.1 eV per atom above the lowest, with another gap and another ranking of the magnetic orders. In our tests against measurement, r²SCAN bound uranium's fluorides and chlorides too strongly, by 0.06 to 0.24 eV per atom, and most at its highest valences.", "The ground state's moments on uranium are the spins alone, without the orbital moments that spin–orbit coupling brings. The real moments on uranium, and their order, may be quite different, or they may vanish.", "r²SCAN puts the filled 5f levels of uranium too high and the empty ones too low, so the real gap may be much wider than r²SCAN's, as it was by 1.5 to 2 eV in our tests of three dioxides.", "With spin–orbit coupling a gap in r²SCAN+rVV10 is usually too narrow, so it needn't be nearer the real one than the gap without.", "r²SCAN+rVV10 can choose the wrong magnetic order, or give one to a crystal that really has none."], "caution": "The crystal's structure or ground state is in some doubt; see the notes after the results.", "values": {"refractive_index_at_long_wavelengths": 1.74, "electronic_permittivity": 3.04, "refractive_index_at_589_nm": 1.77, "refractive_index_at_589_nm_by_polarisation": {"at 35° from c": 1.69, "at 44° from a": 1.75, "along b": 1.87}, "birefringence_at_long_wavelengths": 0.159, "birefringence_at_589_nm": 0.18, "abbe_number": 35, "onset_of_direct_absorption_at_1_per_μm_eV": 3.56, "onset_above_band_gap_eV": 0.11, "onset_of_direct_absorption_at_10_per_μm_eV": 5.94, "direct_absorption_at_589_nm_per_μm": 0, "efficiency_of_an_ideal_solar_cell_0.5_μm_thick_by_direct_absorption_percent": 1.0}, "structure": {"cell": {"a": 9.52, "b": 8.418, "c": 5.537, "beta": 99.14}, "sites": [["U", "4i", 0.1949, 0, 0.4403], ["Cl", "8j", 0.1204, 0.299, 0.2738], ["F", "4i", 0.0593, 0, 0.7245], ["F", "4i", 0.3135, 0, 0.1712]], "relaxed_in": "r²SCAN+rVV10", "starting_structure": "a calculated one, made by putting other elements into a structure from the Materials Project or the Crystallography Open Database and relaxing it with the learned potential PET-OMat"}, "ground_state": {"method": "r²SCAN+rVV10", "program": "dft", "energy_above_hull_meV_per_atom": 66, "magnetic_order": "ferromagnetic", "kind_of_order_is_decided_in_this_method": false}, "notes_on_the_results": {"notes": ["Every transition is moved up by 2.21 eV, which makes the least direct gap 3.54 eV, as in HSE06. The band gap in HSE06 is 3.45 eV, and without phonons nothing is absorbed between the two.", "The transition across r²SCAN+rVV10's least direct gap, at a point near k = (0.42, 0.17, 0.42), is forbidden or nearly so: its Kane energy 2|p|²/m is under 0.01 eV. No transition at that point up to 3.0 eV higher has a mean Kane energy of 1 eV.", "The polarisations' onsets lie close together: their spread, from where one reaches 1 per μm to where all do, is 0.07 eV.", "Up to 11 eV, the mean ε₂, smoothed by 0.1 eV, has peaks of 0.43 at 3.8 eV, 2.4 at 6.9 eV and 4.7 at 10.8 eV.", "The shift exceeds the gap that it corrects, so the strength of the absorption near the edge is uncertain. Where that absorption is strong, the index is uncertain too, even at long wavelengths. In a magnet one shift for all transitions is crude, and those within an ion's own shell, which colour many such crystals, are missing. Its magnetic order, with its orbitals, has less symmetry than the given structure, and so adds to any difference between polarisations. Domains, or warmth, would average that part out. Local fields would lower the index and the absorption most for light polarised perpendicular to its layers. In our tests on four layered semiconductors, that index less the one within the layers was 0.2 to 0.6 too high, so a large birefringence may be half the real one, and a small one many times too small or of the wrong sign. With uranium, spin–orbit coupling could lower the edge by anything from almost nothing to about 1.2 eV, and no value from this spectrum is corrected for that. If p, d or f levels of uranium form a band edge, spin–orbit coupling mixes them, which can brighten a weak or forbidden transition, though not one that parity forbids. r²SCAN+rVV10 misplaces the f levels of uranium, so the transitions from or to them are unreliable.", "The remaining notes are on the crystal's structure and ground state.", "The magnetic order is undecided, since the lowest states are too close to rank with confidence.", "The gap depends on the order: in r²SCAN+rVV10 and on the same k-points, another state, with opposed spins and no net moment, has a gap that is 0.06 eV wider.", "A distortion to a lower symmetry strains the crystal by up to 0.3% and shifts atoms by up to 0.04 Å, which is averaged out in the structure that is given."]}, "run_times": {"this_property": ["HSE06 single point with band energies, 2 runs (10 atoms, 36 k-points, bands at 8 k-points, spin-polarised): 7.7 to 9.4 min each on 16 vCPUs (Intel Xeon).", "PBEsol+U single point, 2 runs (10 atoms, 12 k-points, spin-polarised): 12 to 23 s each on 4 vCPUs (Intel Xeon).", "PBEsol+U search for the lowest filling of the orbitals (10 atoms, 12 k-points, spin-polarised, light settings): 35 s on 4 vCPUs (Intel Xeon).", "r²SCAN+rVV10 single point with independent-particle optics, 2 runs (10 atoms, 180 k-points, spin-polarised): 6.4 min (1 k-point for the optics, 39 empty bands) and 18 min (66 empty bands, k·p interpolation between the k-points) on 16 vCPUs (Intel Xeon).", "Together these used 11 vCPU-hours."]}}